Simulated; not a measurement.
{"formula": "LiMg2InSe4", "space_group": "Pmn2_1", "property": "point defect", "of": {"defect": "Zn on In's site"}, "method": {"name": "r²SCAN+rVV10 supercell at one k-point, searched from several starting structures in PBEsol, corrected for its size, and set against HSE06's band edges", "program": "VASP 6.6.1, with our DFT code for the band edges and the permittivity, and pydefect 0.10.1 for the correction", "known_error": "Twenty-four acceptors' levels were 0.26 eV from measured ones on average, and mostly too deep, and localised holes were up to 0.8 eV too deep; formation energies were 0.5 eV off for Schottky and Frenkel pairs, nearly all in halides, and a like calculation of neutral oxygen vacancies was 0.8 eV off."}, "notes": ["Charges from +3 to −1 were calculated, in a supercell of 48 atoms whose images lie 9.9 Å apart. There, at one mean-value k-point, away from Γ, VASP relaxed 16 defect structures with PBEsol, and then, with r²SCAN+rVV10, the best at each charge that the defect held. A relaxation stops, often at its first step in the second functional, once it is predicted to gain under 4 meV more in the first or 8 meV in the second, and that gain is counted. One that runs out of steps may have up to 50 meV left. The size correction (after Kumagai and Oba) uses a static permittivity of 7.0 to 7.6 by axis.", "The remaining notes are on the crystal's structure and ground state.", "The gap in r²SCAN+rVV10 is typically 20 to 30% too narrow, by our tests."], "caution": "Some of these results are doubtful; see the notes after them.", "structure": {"cell": {"a": 8.431, "b": 7.248, "c": 6.813}, "sites": [["Li", "2a", 0, 0.1624, 0], ["Mg", "4b", 0.2486, 0.3324, 0.4988], ["In", "2a", 0, 0.8309, 0.4977], ["Se", "2a", 0, 0.1668, 0.6269], ["Se", "2a", 0, 0.8313, 0.1171], ["Se", "4b", 0.246, 0.3326, 0.1211]], "relaxed_in": "r²SCAN+rVV10", "starting_structure": "a calculated one from the Alexandria database"}, "values": {"host_band_gap_eV": 3.11, "stable_charges": [0, -1], "further_charges_may_be_stable": true, "transition_levels": [{"charges": "0/-1", "above_valence_band_eV": 0.91, "below_conduction_band_eV": 2.2, "kind": "hole localised at the defect"}], "formation_energy_with_fermi_level_at_valence_band_top_eV": {"+1": 1.26, "0": 1.11, "-1": 2.02}, "formation_energy_with_fermi_level_in_mid_gap_eV": 0.46, "growth_for_these_energies": {"favours_the_defect": "most", "chemical_potentials_from_elements_at_0_K_eV": {"Zn": -1.59, "In": -1.88}, "in_equilibrium_with": ["the phases into which the crystal would decompose, in its place", "solid MgSe from the Materials Project", "solid LiInSe₂ from the Materials Project", "solid Li₂Se from the Materials Project", "solid MgSe₂ from the Materials Project", "solid ZnSe from the Materials Project"]}, "unpaired_electrons": {"0": 1, "-1": 0}, "capture_of_a_carrier": {"charge_before": 0, "captures": "electron", "zero_phonon_line_eV": 2.2, "relaxation_energy_eV": 0.71, "mean_phonon_energy_meV": 26, "huang_rhys_factor": 27.8, "classical_barrier_to_nonradiative_capture_eV": 0.78, "emission_peak_if_radiative_eV": 1.49, "emission_width_at_300_K_eV": 0.47}}, "ground_state": {"method": "r²SCAN+rVV10", "program": "our DFT code", "energy_above_hull_meV_per_atom": 13, "magnetic_order": "none"}, "notes_on_the_results": {"notes": ["Aligned by the mean electrostatic potential, HSE06's valence-band top lies 0.32 eV below r²SCAN+rVV10's, and its conduction-band bottom 0.15 eV above r²SCAN+rVV10's, whose gap is 2.64 eV with the supercell's settings. Unless it is said below, a deep level stays put while those edges move, so its depth changes by that edge's shift.", "At the level (0/−1) the hole is localised on a single Se (one with 1 Li, 2 Mg and 1 Zn neighbours). Its energy is taken from the orbital that it empties, in the distorted cell with that orbital filled, since r²SCAN would spread it out, and moves with the valence-band top from r²SCAN to HSE06. It isn't known whether the defect can turn positive, since no starting structure put a second hole into the first one's distortion.", "At a charge of −1, it has 4 Se at 2.47 Å, where In had 4 Se at 2.59 Å. At a charge of 0 the defect has the localised hole. 65% of its orbital is on one Se, with 17% on another Se nearby. The first Se's bond to Zn, of 2.48 Å, lengthens by 0.11 Å, its bond to Li, of 2.52 Å, lengthens by 0.56 Å, and its 2 bonds to Mg, of 2.53 Å, lengthen by 0.08 Å. The Se moves 0.37 Å relative to those neighbours.", "At a charge of +1 it or the atoms near it can rearrange, but the best such structure that was found misses being stable by 0.15 eV where it comes nearest: it has 4 Se at 2.35 to 2.55 Å, where In had 4 Se at 2.59 Å, and lies 0.5 Å off the site, and 2 Se atoms have moved 0.9 to 1.0 Å off their sites, and two Se have formed a bond of 2.44 Å.", "These energies put the crystal 13 meV per atom above its competing phases of other formulas, which is within the functional's error, so it is taken as level with them, which narrows the chemical potentials' range or fixes them.", "At a charge of 0 the defect can capture an electron from the conduction-band bottom, which frees 2.20 eV. The atoms then move, by 4.7 amu^½ Å in mass-weighted distance, and give 0.71 eV to phonons, so the emission peaks at 1.49 eV. Of that relaxation, 0.13 eV is the correction for the cell's size, mostly for the ions' polarisation beyond it. The motion and its forces are only those within the cell. By the forces that set off that motion, the phonons' mean energy is 26 meV, and so the Huang–Rhys factor is 28. That makes the band 0.32 eV wide at half its height in the cold, and 0.47 eV at 300 K. The two states' parabolas cross 0.78 eV up, which is the classical barrier to capture without light. Any error in HSE06's gap passes into these energies. Stiff modes rule the phonons' mean energy, so the Huang–Rhys factor is a lower bound. In our tests in GaN, this method's emission peaks were 0.15 to 0.9 eV too low.", "With the Fermi level less than 1.09 eV below the conduction-band bottom its energy is below zero, so it would form until it had pushed the Fermi level back.", "Only the nearest neighbours are listed, so longer bonds may be left out. HSE06 often makes so wide a gap too narrow, by a few tenths of an eV or, in the widest, by over 2 eV, so levels may lie further from one edge or both than is given, and one just inside the true gap may be missed. The edges' error also passes into the formation energies of charged states, and of those with a shallow or localised carrier."]}, "run_times": {"this_property": ["Our DFT code, r²SCAN single point, 2 runs (16 atoms): 16 s (24 k-points) and 33 s (96 k-points) on 4 vCPUs (Intel Xeon).", "Our DFT code, r²SCAN single point with band energies (16 atoms, 24 k-points, bands at 54 k-points): 28 s on 16 vCPUs (Intel Xeon).", "Our DFT code, r²SCAN single point with band energies, 2 runs (16 atoms, bands at 4 k-points): 20 s (24 k-points) and 26 s (54 k-points) on 4 vCPUs (Intel Xeon).", "Our DFT code, HSE06 single point with band energies (16 atoms, 36 k-points, bands at 2 k-points): 3.5 min on 16 vCPUs (Intel Xeon).", "Our DFT code, r²SCAN DFPT Γ-point phonons, permittivity and Born charges with their ground state (16 atoms, 36 k-points, further k-points of its own for the field's response): 2.1 min on 16 vCPUs (Intel Xeon).", "pydefect, finite-size charge corrections, 24 runs: 2 to 3 s each on 4 vCPUs, summing to 59 s.", "Its runs, timed or not, include those on the perfect crystal, and any on an element, but not those behind its hull of competing phases."]}}